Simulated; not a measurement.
{"material": "PdS₂ on MoSTe", "family": "stacked monolayers of transition-metal dichalcogenides", "design": {"first": "MoSTe", "second": "PdS2"}, "what": "The band offsets of one monolayer on another. The barrier for an electron is the second sheet's conduction edge less the first's, and for a hole the first's valence edge less the second's. Where a sheet's two faces are of different elements, the one named last faces the other sheet. A polar sheet's free structure may be given either way up. No sheet's stability was tested. Structures are Cartesian, in Å.", "method": "Each free sheet is relaxed in r²SCAN+rVV10 within its structure type, after a rough relaxation in PBEsol. Its band edges against the vacuum are HSE06's, with r²SCAN's shift by spin–orbit coupling. A slightly strained common cell, relaxed in r²SCAN+rVV10, adds the dipole that joining makes. It stands for a twisted or incommensurate stack, on which the spacing and binding depend. The sheets' mixing of states and screening of each other are left out, as are excitons, and an alloy is one ordered cell. All is in VASP, without spin polarisation.", "check_against_measurements": {"summary": "Five measured barriers for electrons, all between dichalcogenides of Mo, W or Pt, were missed by 0.07 eV on average, and the difference between two that share a sheet by 0.13 eV, against 0.29 for predicting no change. Three are differences of excitons' energies that neglect their binding, so are probably too small (Baranowski 2017, Catanzaro 2023, Zhao 2024), one is converted from a valence offset (Li 2021, with Goryca 2019's gaps), and the only one from tunnelling spectra was missed by 0.26 eV (Zhang 2025). No polar sheet, no sheet of Zr, Hf or Pd, and no gap or binding energy was checked.", "properties": {"barrier for electrons": {"bar": "missed, with only five measured junctions and four independent changes, where it asks for six of each (their error in a change was 0.13 eV, against 0.29 for predicting none)", "least_change_taken_as_resolved": "0.3 eV"}}, "failed": {"barrier for holes": "an error in a change of 1.12 eV, against a bar of 0.35 and 1.07 for predicting no change, mostly through three doubtful measurements among nine"}}, "first": {"name": "MoSTe", "formula": "MoTeS", "structure_type": "trigonal prisms, like MoS₂", "edges_against_the_facing_vacuum_eV": {"r2SCAN": {"valence": -4.525, "conduction": -3.407}, "HSE06": {"valence": -4.752, "conduction": -3.243}, "HSE06_with_spin_orbit_shift": {"valence": -4.738, "conduction": -3.248}}, "edges_in_this_cell's_zone": ["0.06 Å⁻¹ from Γ", "K"], "gap_eV": 1.49, "least_direct_gap_eV": 1.747, "vacuum_rise_from_far_to_facing_side_eV": -1.564, "before_relaxing": {"symbols": ["S", "Mo", "Te"], "cell": [[3.1571, 0.0, 0.0], [-1.57855, 2.734129, 0.0], [0.0, 0.0, 17.622371]], "positions": [[-0.0, 1.822753, 7.0], [0.0, 0.0, 8.576602], [-0.0, 1.822753, 10.622371]]}, "relaxed": {"symbols": ["S", "Mo", "Te"], "cell": [[3.353592, 0.0, 0.0], [-1.676796, 2.904296, 0.0], [0.0, 0.0, 17.358721]], "positions": [[-0.0, 1.936197, 7.0], [-0.0, 0.0, 8.468787], [-0.0, 1.936197, 10.358721]]}}, "second": {"name": "PdS2", "formula": "PdS2", "structure_type": "pentagons, like PdSe₂", "edges_against_the_facing_vacuum_eV": {"r2SCAN": {"valence": -5.717, "conduction": -4.298}, "HSE06": {"valence": -6.219, "conduction": -3.982}, "HSE06_with_spin_orbit_shift": {"valence": -6.212, "conduction": -3.998}}, "edges_in_this_cell's_zone": ["0.41 Å⁻¹ from Γ", "0.81 Å⁻¹ from Γ"], "gap_eV": 2.214, "least_direct_gap_eV": 2.674, "vacuum_rise_from_far_to_facing_side_eV": -0.0, "before_relaxing": {"symbols": ["Pd", "Pd", "S", "S", "S", "S"], "cell": [[5.4168, 0.0, 0.0], [0.0, 5.5388, 0.0], [0.0, 0.0, 15.3176]], "positions": [[0.0, 0.0, 7.6588], [2.7084, 2.7694, 7.6588], [2.112552, -0.636962, 7.0], [-2.112552, 0.636962, 8.3176], [0.595848, 2.132438, 7.0], [-0.595848, -2.132438, 8.3176]]}, "relaxed": {"symbols": ["Pd", "Pd", "S", "S", "S", "S"], "cell": [[5.40475, 0.0, 0.0], [0.0, 5.522563, 0.0], [0.0, 0.0, 15.2937]], "positions": [[0.0, 0.0, 7.64685], [2.702375, 2.761282, 7.64685], [2.150235, 4.914822, 7.0], [3.254515, 0.607741, 8.2937], [0.55214, 2.15354, 7.0], [4.85261, 3.369023, 8.2937]]}}, "alignment": "type II, with electrons in PdS₂ and holes in MoSTe, 0.81 eV apart", "barriers_from_first_into_second_eV": {"electron": -0.677, "hole": 1.401}, "stack": {"principal_strains": [[0.0117, -0.0009], [0.0009, -0.0113]], "spacing_A": 3.492, "rigid_binding_meV_per_A2": 16.95, "rise_of_second_sheet_by_the_dipole_eV": 0.073, "before_relaxing": {"symbols": ["S", "Mo", "Te", "S", "Mo", "Te", "S", "Mo", "Te", "S", "Mo", "Te", "S", "Mo", "Te", "S", "Mo", "Te", "S", "Mo", "Te", "S", "Mo", "Te", "S", "Mo", "Te", "S", "Mo", "Te", "S", "Mo", "Te", "S", "Mo", "Te", "S", "Mo", "Te", "S", "Mo", "Te", "S", "Mo", "Te", "Pd", "Pd", "S", "S", "S", "S", "Pd", "Pd", "S", "S", "S", "S", "Pd", "Pd", "S", "S", "S", "S", "Pd", "Pd", "S", "S", "S", "S", "Pd", "Pd", "S", "S", "S", "S"], "cell": [[12.115064, 0.0, 0.0], [-0.338341, 12.189806, 0.0], [0.0, 0.0, 22.144421]], "positions": [[4.29861, 10.022729, 7.0], [2.914898, 11.377152, 8.468787], [4.29861, 10.022729, 10.358721], [7.551849, 9.210076, 7.0], [6.168138, 10.564498, 8.468787], [7.551849, 9.210076, 10.358721], [10.805089, 8.397422, 7.0], [9.421378, 9.751844, 8.468787], [10.805089, 8.397422, 10.358721], [1.943265, 7.584768, 7.0], [0.559554, 8.939191, 8.468787], [1.943265, 7.584768, 10.358721], [5.196505, 6.772114, 7.0], [3.812794, 8.126537, 8.468787], [5.196505, 6.772114, 10.358721], [8.449745, 5.959461, 7.0], [7.066033, 7.313883, 8.468787], [8.449745, 5.959461, 10.358721], [11.702984, 5.146807, 7.0], [10.319273, 6.50123, 8.468787], [11.702984, 5.146807, 10.358721], [2.841161, 4.334153, 7.0], [1.457449, 5.688576, 8.468787], [2.841161, 4.334153, 10.358721], [6.0944, 3.5215, 7.0], [4.710689, 4.875922, 8.468787], [6.0944, 3.5215, 10.358721], [9.34764, 2.708846, 7.0], [7.963929, 4.063269, 8.468787], [9.34764, 2.708846, 10.358721], [0.485816, 1.896192, 7.0], [11.217168, 3.250615, 8.468787], [0.485816, 1.896192, 10.358721], [3.739056, 1.083539, 7.0], [2.355344, 2.437961, 8.468787], [3.739056, 1.083539, 10.358721], [6.992296, 0.270885, 7.0], [5.608584, 1.625307, 8.468787], [6.992296, 0.270885, 10.358721], [9.907194, 11.648037, 7.0], [8.861824, 0.812654, 8.468787], [9.907194, 11.648037, 10.358721], [1.04537, 10.835383, 7.0], [0.0, 0.0, 8.468787], [1.04537, 10.835383, 10.358721], [7.308365, 9.921844, 14.497571], [6.198361, 6.264902, 14.497571], [7.684146, 4.61258, 15.144421], [4.712576, 7.917226, 13.850721], [7.817852, 7.771406, 15.144421], [4.57887, 4.7584, 13.850721], [9.866714, 5.045922, 14.497571], [8.756711, 1.38898, 14.497571], [9.904154, 11.926463, 15.144421], [7.270925, 3.041304, 13.850721], [10.376201, 2.895484, 15.144421], [6.798878, 12.072283, 13.850721], [2.530008, 7.483883, 14.497571], [1.420004, 3.826941, 14.497571], [2.905789, 2.174619, 15.144421], [12.049283, 5.479265, 13.850721], [3.039495, 5.333445, 15.144421], [11.915576, 2.320438, 13.850721], [5.088357, 2.607961, 14.497571], [3.640012, 11.140825, 14.497571], [5.125797, 9.488502, 15.144421], [2.492568, 0.603342, 13.850721], [5.597844, 0.457523, 15.144421], [2.020521, 9.634322, 13.850721], [0.31, 0.17, 14.497571], [10.976718, 8.702863, 14.497571], [0.34744, 7.050541, 15.144421], [9.490933, 10.355187, 13.850721], [0.481146, 10.209367, 15.144421], [9.357227, 7.196361, 13.850721]]}, "relaxed": {"symbols": ["S", "Mo", "Te", "S", "Mo", "Te", "S", "Mo", "Te", "S", "Mo", "Te", "S", "Mo", "Te", "S", "Mo", "Te", "S", "Mo", "Te", "S", "Mo", "Te", "S", "Mo", "Te", "S", "Mo", "Te", "S", "Mo", "Te", "S", "Mo", "Te", "S", "Mo", "Te", "S", "Mo", "Te", "S", "Mo", "Te", "Pd", "Pd", "S", "S", "S", "S", "Pd", "Pd", "S", "S", "S", "S", "Pd", "Pd", "S", "S", "S", "S", "Pd", "Pd", "S", "S", "S", "S", "Pd", "Pd", "S", "S", "S", "S"], "cell": [[12.115064, 0.0, 0.0], [-0.338341, 12.189806, 0.0], [0.0, 0.0, 22.183707]], "positions": [[4.3, 10.019145, 7.013628], [2.915382, 11.380796, 8.474881], [4.299227, 10.026132, 10.36857], [7.556343, 9.206351, 7.014259], [6.167896, 10.562412, 8.473984], [7.55107, 9.209485, 10.370882], [10.805369, 8.398663, 7.015118], [9.420372, 9.756267, 8.482403], [10.810368, 8.396489, 10.364627], [1.94531, 7.583107, 7.014324], [0.560653, 8.943134, 8.477984], [1.943182, 7.578681, 10.366182], [5.196268, 6.773182, 7.011903], [3.811445, 8.130687, 8.480008], [5.19662, 6.763392, 10.353858], [8.449277, 5.960359, 7.010017], [7.066616, 7.317011, 8.476583], [8.444569, 5.948626, 10.359854], [11.702635, 5.146474, 7.007593], [10.314367, 6.505319, 8.474188], [11.696838, 5.131529, 10.339109], [2.83963, 4.33369, 7.005846], [1.457435, 5.690239, 8.472138], [2.834001, 4.328926, 10.362337], [6.093358, 3.525657, 7.004132], [4.703121, 4.87878, 8.470316], [6.086346, 3.519042, 10.34706], [9.344724, 2.711539, 7.001869], [7.962836, 4.065083, 8.471685], [9.349899, 2.705599, 10.361266], [0.489852, 1.895055, 7.0], [11.213688, 3.247221, 8.463863], [0.497039, 1.889807, 10.339815], [3.737542, 1.078032, 7.000762], [2.360222, 2.441785, 8.464557], [3.753575, 1.088579, 10.349603], [6.994544, 0.263185, 7.001621], [5.606635, 1.631241, 8.454778], [6.996093, 0.279703, 10.330002], [9.904816, 11.640667, 7.004681], [8.865268, 0.821522, 8.46001], [9.91064, 11.662954, 10.352255], [1.047742, 10.831446, 7.006957], [-6.2e-05, 0.002778, 8.460504], [1.039506, 10.845265, 10.356556], [7.303267, 9.912679, 14.499018], [6.204668, 6.262651, 14.484849], [7.681455, 4.612328, 15.16439], [4.720205, 7.928335, 13.839484], [7.829674, 7.765342, 15.165513], [4.570681, 4.75799, 13.826967], [9.86611, 5.043232, 14.492237], [8.760078, 1.385994, 14.493819], [9.899991, 11.922486, 15.152848], [7.283848, 3.045112, 13.848718], [10.383313, 2.898165, 15.179345], [6.780917, 12.065941, 13.870288], [2.531999, 7.479347, 14.489502], [1.424425, 3.828611, 14.485123], [2.901441, 2.174853, 15.152514], [-0.053379, 5.496187, 13.860801], [3.057627, 5.332577, 15.156082], [11.887521, 2.327845, 13.843224], [5.086539, 2.604152, 14.482175], [3.641989, 11.14016, 14.487101], [5.118178, 9.4857, 15.16733], [2.488465, 0.604584, 13.844747], [5.599131, 0.461908, 15.178675], [2.008183, 9.630331, 13.841199], [0.304218, 0.167272, 14.483508], [10.983574, 8.701808, 14.496381], [0.349591, 7.055021, 15.183707], [9.489106, 10.347996, 13.851475], [0.494091, 10.214333, 15.162028], [9.34726, 7.196659, 13.842573]]}}, "run_times": ["r²SCAN+rVV10 relaxation of a free sheet in VASP, on 10×10 k-points (3 atoms): 472 s on 16 vCPUs (Intel Xeon).", "r²SCAN and HSE06 bands of a free sheet in VASP, on 18×18 k-points (3 atoms): 262 s on 16 vCPUs (Intel Xeon).", "r²SCAN bands of a free sheet with spin–orbit coupling in VASP, on 36×36 k-points (3 atoms): 470 s on 16 vCPUs (Intel Xeon).", "r²SCAN+rVV10 relaxation of a free sheet in VASP, on 6×6 k-points (6 atoms): 737 s on 16 vCPUs (Intel Xeon).", "r²SCAN and HSE06 bands of a free sheet in VASP, on 10×8 k-points (6 atoms): 448 s on 16 vCPUs (Intel Xeon).", "r²SCAN bands of a free sheet with spin–orbit coupling in VASP, on 20×16 k-points (6 atoms): 824 s on 16 vCPUs (Intel Xeon).", "r²SCAN+rVV10 search for the stack's spacing in VASP, on 2×2 k-points (75 atoms): 793 s on 60 vCPUs (AMD EPYC).", "r²SCAN+rVV10 relaxation of the stack in VASP, on 2×2 k-points (75 atoms): 1,840 s on 60 vCPUs (AMD EPYC).", "r²SCAN+rVV10 energy and dipole of the stack in VASP, on 2×2 k-points (75 atoms): 1,891 s on 60 vCPUs (AMD EPYC).", "r²SCAN+rVV10 energy and dipole of the stack's lower sheet in VASP, on 2×2 k-points (45 atoms): 466 s on 60 vCPUs (AMD EPYC).", "r²SCAN+rVV10 energy and dipole of the stack's upper sheet in VASP, on 2×2 k-points (30 atoms): 481 s on 60 vCPUs (Intel Xeon)."]}